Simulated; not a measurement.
{"formula": "Ra2PoSe2", "space_group": "I4/mmm", "property": "relaxed structure and formation energy", "method": {"name": "r²SCAN+rVV10", "program": "our DFT code", "known_error": "On compounds with a large volume per atom in our tests, it missed measured formation enthalpies by 0.06 eV per atom and volumes by 1.7% on average."}, "notes": ["A learned potential took the relaxation's first steps, and DFT finished it. No distortion of lower symmetry was looked for, except any that an order of spins or orbitals brings, so the crystal may be unstable against one.", "The values with spin–orbit coupling rest on a further run, with no atom moved. All the others leave it out. In our tests on six compounds, our DFT code and VASP differed by 0.01 eV per atom on average in the coupling's effect on the formation energy.", "The hull is built from a list of measured and predicted phases of these elements, in the same method. Most of those were relaxed by a learned potential and then loosely by DFT, which in a few left the potential's cell as it was.", "Without spin–orbit coupling, which lowers free atoms of Tl, Pb, Bi and Po, the cohesive energy is too high.", "The density takes Po's mass number as 209.", "Our list of phases has no other structure of this formula, so none was compared.", "Nearly all the compounds of Po and Ra from which the hull is built are copies of like elements' compounds, so a missing competing phase is likelier than usual.", "Polonium and radium have no stable isotopes, so this crystal is radioactive.", "Without spin–orbit coupling, the gap in r²SCAN+rVV10 of a compound of Pb, Bi or Po can be far wider than the real one, as it is in PbTe and Bi₂Te₃.", "With spin–orbit coupling a gap in r²SCAN+rVV10 is usually too narrow, so it needn't be nearer the real one than the gap without."], "structure": {"cell": {"a": 4.686, "c": 17.106}, "sites": [["Ra", "4e", 0, 0, 0.3648], ["Po", "2a", 0, 0, 0], ["Se", "4e", 0, 0, 0.1707]], "relaxed_in": "r²SCAN+rVV10", "before_relaxation": {"source": "a guess, made by putting other elements into another crystal's structure, with its cell estimated from like compounds, by learned potentials and a fit to DFT's volumes", "space_group": "I4/mmm", "cell": {"a": 4.811, "c": 17.392}, "sites": [["Ra", "4e", 0, 0, 0.3624], ["Po", "2a", 0, 0, 0], ["Se", "4e", 0, 0, 0.1679]]}}, "values": {"formation_energy_eV_per_atom": -1.774, "energy_above_hull_meV_per_atom": 31, "cohesive_energy_eV_per_atom": 4.01, "band_gap_eV": 1.34, "gap_is_direct": false, "least_direct_gap_eV": 1.89, "density_g_per_cm3": 7.24, "volume_Å3_per_atom": 37.57, "magnetic_order": "none", "formation_energy_with_spin_orbit_eV_per_atom": -1.754, "band_gap_with_spin_orbit_eV": 1.14, "least_direct_gap_with_spin_orbit_eV": 1.5, "dimensions_of_bonding": 3, "is_polar": false, "nearest_neighbours_Å": {"Po–Se": 2.92, "Ra–Se": 3.32}, "neighbours": {"Ra": "5 Se (1 at 3.32 and 4 at 3.37 Å)", "Po": "2 Se at 2.92 Å (180° apart)", "Se": "1 Po at 2.92 Å and 5 Ra (1 at 3.32 and 4 at 3.37 Å)"}, "lowest_mixture_of_other_formulas": [{"formula": "RaSe", "space_group": "Fm-3m", "share_of_atoms": 0.8, "formation_energy_eV_per_atom": -2.251, "structure_is_by_analogy": true}, {"formula": "Po", "space_group": "P3_221", "share_of_atoms": 0.2, "formation_energy_eV_per_atom": -0.024, "lies_below_the_elements_reference": true, "structure_is_by_analogy": true}], "energy_above_that_mixture_meV_per_atom": 31}, "notes_on_the_results": {"notes": ["Through its 5 Se, Ra shares edges with 8 Ra, and corners with 4 Ra (Ra–Se–Ra 159°). That count leaves out Po.", "The formation energy is relative to bcc Ra, simple cubic Po and trigonal Se.", "The relaxed crystal is itself among the listed phases, one built by analogy with a form of Ba₂TeSe₂.", "No moments survive from a start with parallel spins.", "The band gap is indirect, from a point near k = (0.42, 0, 0) to the zone-boundary point k = (0, 0, 1). The least direct gap lies at a point near k = (0, 0, 0.83). Here k is in the reciprocal axes of the conventional cell."]}, "run_times": {"relaxation_and_ground_state": ["The learned potential PET-MAD, first guess at the structure, which DFT may not use (5 atoms): 12 s on 4 vCPUs (AMD EPYC).", "Our DFT code, r²SCAN+rVV10 single point, 2 runs (5 atoms): 31 s (36 k-points) and 39 s (75 k-points, spin-polarised) on 4 vCPUs (Intel Xeon).", "Our DFT code, r²SCAN+rVV10 relaxation, 2 runs (5 atoms): 92 s (243 k-points, 4 steps) and 2.2 min (75 k-points, 11 steps) on 4 vCPUs (Intel Xeon).", "Our DFT code, r²SCAN+rVV10 single point with band energies, 3 runs (5 atoms, 75 k-points): from 18 s (bands at 10 k-points) to 32 s (bands at 6 k-points) on 4 vCPUs (Intel Xeon), summing to 72 s.", "Our DFT code, r²SCAN+rVV10+SOC single point with band energies (5 atoms, 36 k-points, bands at 11 k-points): 85 s on 4 vCPUs (Intel Xeon).", "Our DFT code, r²SCAN+rVV10+SOC single point with band energies (5 atoms, 36 k-points, with a search for the band edges over many further k-points): 72 s on 16 vCPUs (Intel Xeon).", "Together these used 50 vCPU-minutes."]}}